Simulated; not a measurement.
{"material": "amorphous Fe₆₈Co₁₉B₁₃", "nominal_atomic_percent": {"B": 13.0, "Co": 19.0, "Fe": 68.0}, "how_its_cells_were_made": "The learned potential PET-OMat-S 1.0 cooled 4 melts of about 100 atoms (starting temperature 2700 to 2800 K) at 74 to 220 K/ps, with its pressure corrected to DFT's, to 45% of their starting temperature, and then to 300 K in a few ps. VASP, in r²SCAN at one k-point, with collinear spin from a ferromagnetic start, then relaxed each glass's atoms and volume at 0 K. So fast a quench leaves more disorder than a real glass has, and the composition may really crystallise or unmix.", "cell": "Number 2 of 4. One cell's values scatter about the glass's.", "atoms_in_the_cell": {"B": 13, "Co": 19, "Fe": 68}, "structure": {"method": "A learned potential's quench, relaxed in r²SCAN by VASP.", "cubic_cell_side_angstrom": 10.299, "positions_angstrom": {"B": [[8.24, 6.81, 0.79], [4.43, 5.03, 2.9], [6.79, 7.86, 0.52], [5.46, 8.04, 3.67], [6.19, 8.13, 8.04], [1.62, 0.95, 1.01], [4.93, 5.77, 6.04], [3.33, 6.81, 0.47], [1.62, 1.56, 8.07], [9.84, 2.61, 6.15], [10.27, 8.78, 1.27], [0.46, 3.04, 3.55], [6.77, 2.23, 2.11]], "Co": [[9.37, 3.06, 0.01], [1.47, 9.69, 4.97], [2.97, 1.1, 9.67], [7.19, 2.4, 4.22], [7.52, 8.38, 3.75], [2.79, 3.27, 3.24], [1.63, 9.35, 2.28], [7.91, 2.11, 6.54], [7.83, 7.52, 9.16], [2.88, 5.48, 4.35], [4.79, 5.33, 0.89], [5.58, 6.07, 4.17], [4.3, 7.54, 7.41], [2.63, 5.13, 1.74], [3.58, 9.0, 0.73], [3.43, 1.32, 4.64], [3.19, 3.34, 5.86], [5.61, 9.81, 4.59], [9.09, 4.56, 6.69]], "Fe": [[1.58, 7.5, 3.86], [8.89, 5.01, 1.56], [9.38, 8.28, 5.48], [10.09, 7.22, 10.19], [10.22, 8.0, 7.86], [1.41, 9.39, 10.14], [2.42, 3.49, 8.21], [6.81, 4.35, 2.84], [9.66, 1.42, 4.52], [6.54, 9.58, 9.63], [4.14, 9.55, 8.77], [8.24, 8.88, 1.41], [2.98, 5.58, 6.76], [0.93, 2.94, 1.55], [6.82, 5.51, 10.25], [5.56, 1.75, 5.81], [3.59, 9.45, 3.46], [9.94, 0.56, 1.49], [9.79, 9.5, 3.46], [5.85, 9.91, 7.03], [3.35, 1.06, 1.93], [3.59, 5.42, 9.13], [3.61, 9.73, 6.13], [7.1, 3.22, 0.36], [0.97, 4.95, 10.28], [5.02, 3.79, 7.16], [7.65, 0.43, 3.0], [3.87, 7.57, 5.07], [5.09, 7.44, 9.85], [1.78, 9.83, 7.79], [5.74, 9.25, 1.88], [8.3, 1.39, 8.76], [5.91, 1.54, 8.44], [0.81, 5.6, 7.86], [10.23, 3.09, 8.08], [8.21, 6.12, 4.31], [7.71, 0.91, 0.69], [4.98, 3.45, 9.51], [3.7, 1.47, 7.43], [9.3, 9.6, 9.59], [4.85, 3.23, 1.86], [2.92, 3.18, 0.39], [0.59, 5.05, 3.0], [9.02, 3.87, 4.47], [0.46, 1.31, 9.64], [7.34, 3.76, 8.27], [1.03, 3.89, 5.42], [6.85, 4.6, 5.74], [5.29, 1.31, 3.2], [8.04, 9.24, 7.5], [2.29, 7.43, 9.02], [5.26, 1.14, 0.5], [1.52, 1.59, 6.06], [6.39, 7.71, 5.85], [8.88, 2.67, 2.35], [9.58, 7.18, 2.59], [1.78, 7.75, 6.37], [5.96, 5.92, 7.94], [6.56, 6.77, 2.17], [1.39, 1.17, 3.29], [1.55, 7.18, 1.35], [4.93, 3.72, 4.46], [0.18, 6.12, 5.4], [7.8, 10.28, 5.35], [8.96, 5.31, 9.17], [8.26, 6.64, 6.99], [9.94, 0.47, 7.03], [4.0, 7.15, 2.45]]}}, "density": {"method": "The volume that VASP's r²SCAN gave after the learned potential's quench.", "known_error": "Against 31 measured amorphous metals it was 3% high on average, and its root-mean-square error in a change was 9%.", "g_per_cm3": 7.69}}